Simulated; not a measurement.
{"formula": "VCoIr2", "space_group": "P4/mmm", "property": "magnetic ordering temperature, exchange couplings and magnons", "method": {"name": "r²SCAN linear response, with a classical Monte Carlo", "program": "The DFT code and UppASD 6.0.2"}, "notes": ["The spins are turned slightly, with all the electrons free to relax, and the energy is mapped on E = −Σ J e·e over pairs of unit vectors, so a positive J favours parallel spins.", "The Curie–Weiss temperature is much rougher than an ordering temperature, and can have the wrong sign where couplings compete.", "A coupling's neighbours are the number of such pairs that an atom of its first site has, on average.", "The values leave out spin–orbit coupling.", "The remaining notes are on the crystal's structure and ground state.", "r²SCAN puts the magnetic metals Cr, Fe and Co too low in energy beside many of their compounds, so one that has been made can seem unstable, most of all where that element is among its competing phases.", "r²SCAN can give a metal moments that are too large, or that the real one lacks, and can choose the wrong order."], "caution": "Some of these results are doubtful; see the notes after them.", "values": {"neel_temperature_K": 359, "mean_field_temperature_K": 470, "curie_weiss_temperature_K": -138, "model_keeps_the_order": true, "magnon_bandwidth_meV": 279, "fastest_magnon_speed_km_per_s": 99, "mean_spins_by_hirshfeld_partitioning_μB": {"Co": 1.36}, "chief_couplings": [{"pair": "Co–Co", "distance_Å": 3.61, "neighbours": 2, "spins": "parallel", "J_meV": 20.6}, {"pair": "Co–Co", "distance_Å": 3.79, "neighbours": 4, "spins": "opposed", "J_meV": 6.5}, {"pair": "Co–Co", "distance_Å": 5.23, "neighbours": 8, "spins": "opposed", "J_meV": -14.0}, {"pair": "Co–Co", "distance_Å": 5.36, "neighbours": 4, "spins": "parallel", "J_meV": -3.7}, {"pair": "Co–Co", "distance_Å": 6.46, "neighbours": 8, "spins": "parallel", "J_meV": 1.0}, {"pair": "Co–Co", "distance_Å": 7.22, "neighbours": 2, "spins": "parallel", "J_meV": -3.6}, {"pair": "Co–Co", "distance_Å": 8.99, "neighbours": 8, "spins": "parallel", "J_meV": 2.1}]}, "structure": {"cell": {"a": 3.788, "c": 3.61}, "sites": [["V", "1a", 0, 0, 0], ["Co", "1c", 0.5, 0.5, 0], ["Ir", "2e", 0, 0.5, 0.5]], "relaxed_in": "r²SCAN", "starting_structure": "a calculated one from the Alexandria database"}, "ground_state": {"method": "r²SCAN", "program": "dft", "energy_above_hull_meV_per_atom": 44, "magnetic_order": "antiferromagnetic"}, "notes_on_the_results": {"notes": ["In this calculation it is a metal. The spins of Co are given the atoms' own moments, by Hirshfeld's partitioning, since the DFT code's figure for the moment that turns with each is much smaller, or of the other sign. The magnons depend on that choice, and are rough.", "All of one atom's couplings add up to: Co +121 meV. In such a sum each counts as positive where it favours this order. The model fades them out between 12 and 24 Å, and each sum is of the faded ones, though the chief couplings are given whole. In the model, parallel spins lie 78 meV per spin above this order, with the structure held.", "In the model this order is stable against every small turn, so no spiral, canting or other order lies lower.", "Couplings that oppose this order cancel 42% of those that favour it. The Monte Carlo's figure is sensitive to errors in that share.", "The magnons are from linear spin-wave theory without anisotropy. The long waves' speed in the slowest direction couldn't be settled. The higher magnons would be broadened by the electrons' spin flips.", "The response is on a k-mesh of 1,024 points, with a smearing of 0.1 eV.", "A metal's distant couplings converge slowly. In our test on 142 metals of up to 16 atoms, by the force theorem, a k-mesh 1.5 times as fine, with the couplings faded out by 36 Å, changed the mean-field temperature by a median 1%. It changed those stiffnesses and magnon speeds that we would give as values by a median 3%, and one in ten by over 14%, and it reversed the order's stability against small turns in 9 of the metals."]}, "run_times": {"this_property": ["r²SCAN single point (8 atoms, 144 k-points, spin-polarised, light settings): 11 s on 4 vCPUs (AMD EPYC).", "r²SCAN single point with exchange couplings (8 atoms, 1,024 k-points, spin-polarised): 4.7 min on 8 vCPUs (Intel Xeon).", "UppASD, classical Heisenberg Monte Carlo temperature scan with the model's ground state and spin waves (2 spins and 1,108 couplings per cell, supercells of some thousands of spins): 4.4 min on 4 vCPUs (Intel Xeon).", "Together these used 56 vCPU-minutes."]}}